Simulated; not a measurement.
{"formula": "Mg6TiO8", "space_group": "Fm-3m", "property": "point defect", "of": {"defect": "interstitial Ti"}, "method": {"name": "HSE06 supercell at one k-point, with the atoms held where r²SCAN left them after a search in PBEsol, and corrected for its size", "program": "VASP 6.6.1, with our DFT code for the band gap and the permittivities, and pydefect 0.10.1 for the correction", "known_error": "This sort of defect wasn't checked systematically, but donors' levels deeper than 0.1 eV were 0.3 eV from measured ones on average, and anion vacancies' 0.5 eV."}, "notes": ["VASP then ran HSE06 on five of the defect's structures and on the perfect cell, with the atoms held. Those are the states that were stable in r²SCAN or might become so, with any other spin that lay lowest in PBEsol but that neither of the two could hold, and the hybrid hasn't tested any other charge. The valence-band top is the perfect cell's highest level, moved by r²SCAN's step from its k-point to the true top, and the gap of 5.5 eV is HSE06's by our DFT code.", "Only its likeliest places were calculated, so a lower one may have been missed.", "The remaining notes are on the crystal's structure and ground state.", "In a wide-gap oxide of Ti, V, Nb, Ta, Mo or W, the gap in r²SCAN is typically 0 to 15% below the measured edge of absorption, by our tests."], "caution": "Some of these results are doubtful; see the notes after them.", "values": {"stable_charges": null, "transition_levels": null}, "structure": {"cell": {"a": 8.427}, "sites": [["Mg", "24d", 0, 0.25, 0.25], ["Ti", "4a", 0, 0, 0], ["O", "8c", 0.25, 0.25, 0.25], ["O", "24e", 0.2319, 0, 0]], "relaxed_in": "r²SCAN", "starting_structure": "a calculated one, made by putting other elements into a structure from the Materials Project or the Crystallography Open Database and relaxing it with the learned potential PET-OMat"}, "ground_state": {"method": "r²SCAN", "program": "our DFT code", "energy_above_hull_meV_per_atom": 32, "magnetic_order": "none"}, "notes_on_the_results": {"notes": ["Charges from +4 to −2 were calculated, in a supercell of 90 atoms whose images lie 10.3 Å apart. There, at one mean-value k-point, away from Γ, VASP relaxed 19 defect structures with PBEsol, and then, with r²SCAN, the best at each charge that the defect held. A relaxation stops, often at its first step in the second functional, once it is predicted to gain under 4 meV more in the first or 8 meV in the second, and that gain is counted. One that runs out of steps may have up to 50 meV left. The size correction (after Kumagai and Oba) uses a static permittivity of 11.9.", "Its levels in HSE06 aren't settled, since not every run finished soundly.", "Counting from the valence-band top, the study from r²SCAN's energies, in the same gap, has (+4/+3) at 3.72 eV; (+3/+2) at 4.03 eV; (+2/−2) unsettled at 5.11 eV. Not all of that study's levels are settled.", "These further numbers aren't settled. By HSE06's own states, at +4, +3 and +2, (+4/+3) lies 2.12 eV below the conduction-band bottom, and (+3/+2) lies 1.22 eV below the conduction-band bottom."]}, "run_times": {"this_property": ["Our DFT code, r²SCAN single point (15 atoms, 4×4×4 k-mesh): 7 s on 4 vCPUs (AMD EPYC).", "Our DFT code, HSE06 single point with band energies (15 atoms, 4×4×4 k-mesh, bands at 1 k-point): 16 s on 16 vCPUs (AMD EPYC).", "Our DFT code, r²SCAN single point with band energies (15 atoms, 5×5×5 k-mesh, bands at 4 k-points): 6 s on 4 vCPUs (AMD EPYC).", "Our DFT code, r²SCAN DFPT Γ-point phonons, permittivity and Born charges with their ground state (15 atoms, 4×4×4 k-mesh, further k-points of its own for the field's response): 20 s on 16 vCPUs (AMD EPYC).", "pydefect, finite-size charge corrections, 23 runs: 2 to 3 s each on 4 vCPUs, summing to 51 s.", "Its runs, timed or not, include those on the perfect crystal, and the semilocal search for the defect's structures."]}}